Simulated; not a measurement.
{"formula": "Y6RuRh5", "space_group": "Cmmm", "property": "electric field gradients and quadrupole couplings", "method": {"name": "r²SCAN", "program": "dft", "known_error": "In our tests on 74 crystals, 83 quadrupole couplings of various elements lay typically 10% from the measured ones, and within 25% four times in five, though small ones can be far off."}, "caution": "Some of these results are doubtful; see the notes after them.", "values": {"sites": null}, "structure": {"cell": {"a": 4.823, "b": 14.459, "c": 6.83}, "sites": [["Y", "4k", 0, 0, 0.2485], ["Y", "8n", 0, 0.3341, 0.2492], ["Ru", "2b", 0.5, 0, 0], ["Rh", "2c", 0.5, 0, 0.5], ["Rh", "4i", 0, 0.1666, 0], ["Rh", "4j", 0, 0.1674, 0.5]], "relaxed_in": "r²SCAN", "starting_structure": "a calculated one from the Alexandria database"}, "ground_state": {"method": "r²SCAN", "program": "dft", "energy_above_hull_meV_per_atom": 0, "magnetic_order": "none"}, "notes_on_the_results": {"notes": ["The gradients are for atoms at rest. Vzz is the tensor's principal value of largest size, in 10²¹ V/m², and η its asymmetry. C_Q is the size of eQVzz/h, for ¹⁰¹Ru, which has spin 5/2 and Q = +460 mb (Stone, IAEA, INDC(NDS)-0833, 2021). A site's number counts its element's sites in the structure's order. None is given as a value, since a gradient at Ru didn't settle.", "The gradient at Ru didn't settle, since its Vzz of about +0.33 changes by 0.16 on a coarser mesh of k-points.", "Vzz at other sites: Y1 −0.53 (with η = 0.95, so of unsure sign), Y2 +0.30, Rh1 −3.15, Rh2 +1.92, Rh3 +0.05 (with η = 0.82, so of unsure sign). Vzz at Y2 and Rh3 is unsure, since it changes much with the k-points.", "At another element's site that isn't called unsure, a coarser mesh of k-points may change the gradient by up to a quarter, or by 0.04 × 10²¹ V/m² where it is small."]}, "run_times": {"this_property": ["r²SCAN single point with electric field gradients, 2 runs (12 atoms): 12 s (420 k-points) and 20 s (900 k-points) on 16 vCPUs (AMD EPYC)."]}}